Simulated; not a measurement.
{"formula": "VW5Ir6", "space_group": "Immm", "property": "plasma frequency and Fermi velocity", "method": {"name": "r²SCAN", "program": "The DFT code and BoltzTraP2 26.3.1", "known_error": "In our tests on 28 metals, its plasma frequencies missed the measured ones by 13% in the median and were mostly too high, most of all in the magnets Fe and FeSn, at 1.7 and 2.6 times the measured."}, "notes": ["The sums over the Fermi surface are at 300 K, without spin–orbit coupling. The plasma frequency is Drude's, unscreened. All electrons are taken to have one mean free path λ, which isn't calculated. Correlations that make electrons heavier are left out."], "caution": "Some of these results are doubtful; see the notes after them.", "structure": {"cell": {"a": 3.896, "b": 7.748, "c": 11.683}, "sites": [["V", "2a", 0, 0, 0], ["W", "2d", 0.5, 0, 0.5], ["W", "4i", 0, 0, 0.332], ["W", "4j", 0.5, 0, 0.165], ["Ir", "4h", 0, 0.2521, 0.5], ["Ir", "8l", 0, 0.2492, 0.1663]], "relaxed_in": "r²SCAN", "starting_structure": "a calculated one from the Alexandria database"}, "values": {"plasma_frequency_eV": 6.78, "rms_fermi_velocity_1e5_m_per_s": 7.31, "resistivity_times_mean_free_path_1e-16_ohm_m2": 8.28, "lowest_plasma_frequency_eV": 6.28, "highest_plasma_frequency_eV": 7.33, "resistivity_times_mean_free_path_along_best_axis_1e-16_ohm_m2": 6.89, "resistivity_times_mean_free_path_along_worst_axis_1e-16_ohm_m2": 10.4}, "ground_state": {"method": "r²SCAN", "program": "dft", "energy_above_hull_meV_per_atom": 14, "magnetic_order": "none"}, "notes_on_the_results": {"notes": ["The plasma frequency is 7.33 eV along a, 6.70 along c and 6.28 along b, with a root mean square of 6.78. On their own k-mesh, these sums have 0.48 states per eV and atom at the Fermi level.", "The resistivity times λ is 6.89 × 10⁻¹⁶ Ω m² along a, 8.29 along c and 10.4 along b, with a harmonic mean of 8.28.", "A check of the slopes at some points suggests that the interpolation makes the plasma frequency about 4% too low."]}, "run_times": {"this_property": ["r²SCAN single point with band energies, 25 runs (12 atoms, 288 k-points): from 15 s (bands at 192 k-points) to 1.9 min (bands at 947 k-points) on 16 vCPUs (Intel Xeon), summing to 23 min.", "BoltzTraP2, band interpolation and Boltzmann transport, 4 runs (12 atoms): from 7 s (10 bands, 76 irreducible k-points) to 19 s (11 bands, 1,319 irreducible k-points) on 4 vCPUs (Intel Xeon), summing to 50 s.", "BoltzTraP2, band interpolation and Boltzmann transport, 2 runs (12 atoms, 11 bands): 64 s (3,789 irreducible k-points) and 7.7 min (11,197 irreducible k-points) on 32 vCPUs (AMD EPYC).", "Together these used 11 vCPU-hours."]}}